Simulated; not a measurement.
{"formula": "K2LiMnP2", "space_group": "Ibam", "property": "magnetocrystalline anisotropy and orbital moments", "method": {"name": "r²SCAN with spin–orbit coupling, in the projected form, by second variation, summed by tetrahedra", "program": "dft", "known_error": "On 20 ferromagnetic metals in our tests, given their measured structures and orders, it had the measured easy direction for 16 and the anisotropy constant within a factor of two for 10, but another order can reverse its sign. r²SCAN has no unique form for spins that can tilt. On 60 random magnets with small cells, in the DFT code but with smearing, older PAW data and coarser k-meshes, the spin–orbit part in its multicollinear form, which we trust less, differed from the projected form's by a median of 21%, and had the other sign for 6. In the projected form, second variation came within 10% of self-consistent runs for 56 of the 58 of those that had both."}, "notes": ["The anisotropy field is 2K/M, the magnetic hardness is √(K/μ₀M²), and the bound on the energy product is for a coercivity as large as that field.", "The anisotropy is for 0 K, and includes the dipolar energy. We haven't tested the orbital moments against measurements.", "The remaining notes are on the crystal's structure and ground state.", "r²SCAN can give a metal moments that are too large, or that the real one lacks, and can choose the wrong order."], "caution": "The crystal's structure or ground state is in some doubt; see the notes after the results.", "structure": {"cell": {"a": 6.237, "b": 14.422, "c": 6.19}, "sites": [["K", "8j", 0.2279, 0.1739, 0], ["Li", "4a", 0, 0, 0.25], ["Mn", "4b", 0.5, 0, 0.25], ["P", "8j", 0.2244, 0.4148, 0]], "relaxed_in": "r²SCAN", "starting_structure": "a calculated one, made by putting other elements into a structure from the Materials Project or the Crystallography Open Database and relaxing it with the learned potential PET-OMat"}, "values": {"anisotropy_constant_MJ_per_m3": 0.1, "anisotropy_energy_meV_per_magnetic_atom": 0.091, "easy_axis": "b", "hard_axis": "a", "direction_is_clear_of_the_k_point_error": true, "anisotropy_field_T": 0.79, "magnetic_hardness_parameter": 1.08, "bound_on_the_energy_product_kJ_per_m3": 22, "spin_magnetisation_T": 0.33, "orbital_moments_μB": {"spins along b": {"Mn": 0.003}, "spins along c": {"Mn": 0.005}}}, "ground_state": {"method": "r²SCAN", "program": "dft", "energy_above_hull_meV_per_atom": 24, "magnetic_order": "ferromagnetic", "kind_of_order_is_decided_in_this_method": false}, "notes_on_the_results": {"notes": ["Spin–orbit coupling is added to the collinear state by second variation. In r²SCAN the spin moments within atomic spheres are Mn 3.71, P −0.08 μB.", "The easiest direction is b. Spins along c cost 0.091 meV per magnetic atom more, and along a, the hardest, 0.129. The barrier between the first two is K = 0.105 MJ/m³, to within about 0.001 from the k-points and how they are summed.", "In meV per magnetic atom, the energy along c less that along b is made of +0.169 from spin–orbit coupling in second variation with smearing, −0.002 from removing the smearing and −0.076 from the dipolar fields between the atoms (without a sample's shape). Half the change in each element's spin–orbit energy is K −0.001, Li +0.000, Mn +0.165, P +0.005. That splits what two elements cause together equally between them, and would add up to the first part if second order were exact.", "Orbital moments are means over a site's atoms, projected on orthogonalised (Löwdin) atomic orbitals, in second variation, and positive where parallel to the atom's spin.", "The dipolar part is summed over the spin density of the run without spin–orbit coupling. It leaves out each atom's field on itself, taking an atom to be all the points that lie nearest to it. With touching spheres as the atoms, it would be −0.069 meV per magnetic atom, in place of −0.076.", "In its projected form, r²SCAN sees the spin density only along the direction that is being tested, so a tilt of the spins away from that direction has no exchange field.", "The finest k-mesh has 1,176 points. The directions' energies are summed on it by tetrahedra, which have no smearing but converge more slowly with the k-mesh. The density, the spin and orbital moments and the elements' shares have a Gaussian smearing of 0.1 eV. The PAW data and the cutoff, of 528 eV, are the defaults of the DFT code.", "The remaining notes are on the crystal's structure and ground state.", "The magnetic order is undecided, since the lowest states are too close to rank with confidence."]}, "run_times": {"this_property": ["r²SCAN single point (12 atoms, 147 k-points, spin-polarised): 62 s on 4 vCPUs (Intel Xeon).", "NumPy and SciPy, dipolar sum over the spin density: 21 s on 4 vCPUs (Intel Xeon).", "r²SCAN single point with force-theorem magnetic anisotropy, continued from the converged state (12 atoms, 147 k-points, 1,176-point k-mesh for the non-self-consistent bands, spin-polarised): 9.0 min on 4 vCPUs (Intel Xeon).", "Together these used 41 vCPU-minutes."]}}